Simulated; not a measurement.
{"formula": "RuIn3", "space_group": "P4_2/mnm", "property": "sound speeds, the Debye temperature, and rough estimates of the thermal conductivity", "method": {"name": "Christoffel's equation for sound, starting from the crystal as relaxed in LAK", "program": "VASP 6.6.1", "run_in": "LAK", "by_quantity": ["Debye temperature, longitudinal speed of sound, transverse speed of sound: LAK, from the elastic constants"], "in_general": "The elastic constants, from strained cells in the ground state's own method, give the speeds and the Debye temperature. Cahill's model gives the conductivity of a glass, and Slack's formula a rough one for the crystal, with no scattering calculated and the anharmonicity guessed from Poisson's ratio. In our test on 51 measured crystals, with r²SCAN's elastic constants, Slack's was typically off by a factor of 2.6, either way. The ground state's own program gives the stresses. Our own scripts fit the elastic constants to them, and apply the published formulas."}, "values": {"longitudinal_sound_speed_of_a_polycrystal_in_km/s": 4.32, "shear_sound_speed_of_a_polycrystal_in_km/s": 2.51, "Debye_mean_of_the_sound_speeds_in_km/s": 2.77, "highest_sound_speed_in_any_direction_in_km/s": 4.54, "lowest_sound_speed_in_any_direction_in_km/s": 2.08, "acoustic_impedance_of_a_polycrystal_in_MRayl": 33.5, "Debye_temperature_from_the_elastic_constants_in_K": 287, "least_lattice_thermal_conductivity_at_300_K_by_Cahill's_model_in_W/(m_K)": 0.59, "lattice_thermal_conductivity_at_300_K_by_Slack's_formula_in_W/(m_K)": 5.9}, "structure": {"cell": {"a": 7.156, "c": 7.459}, "sites": [["Ru", "4f", 0.1576, 0.1576, 0], ["In", "4c", 0, 0.5, 0], ["In", "8j", 0.3458, 0.3458, 0.2642]], "relaxed_in": "LAK", "starting_structure": "a calculated one from the Materials Project"}, "notes_on_the_results": {"notes": ["Sound, from the elastic constants by VASP's LAK: in a polycrystal 4.32 km/s lengthwise and 2.51 in shear, from a bulk modulus of 79.6 GPa, a shear modulus of 49.0 GPa and a density of 7.75 g/cm³. Its acoustic impedance is 33.5 MRayl.", "The three waves' speeds in km/s are 4.29, 2.79 and 2.71 along a; 3.71, 2.79 and 2.79 along c. Over all directions they range from 2.08 to 4.54.", "Debye temperature: 287 K, from a mean speed of 2.77 km/s, which is over the single crystal's directions and weights the slowest waves most.", "Cahill's model gives 0.59 W/(m K) at 300 K for the conductivity that its lattice would have as a glass, which is roughly the least that it could have.", "Slack's formula gives 5.9 W/(m K) at 300 K, for 16 atoms in the primitive cell and a Grüneisen parameter of 1.48, which is only guessed from Poisson's ratio, 0.24. No scattering of phonons was calculated."]}, "run_times": {"this_calculation": ["The learned potential PET-OMat, finite-difference Hessian to precondition DFT's relaxation, 4 runs (16 atoms): 9 to 10 s each on 4 vCPUs (AMD EPYC), summing to 37 s.", "VASP, LAK relaxation in a fixed cell for the elastic constants, 2 runs (16 atoms, 128 k-points): 20 min (3 steps) and 61 min (6 steps) on 32 vCPUs.", "VASP, LAK relaxation in a fixed cell for the elastic constants, 2 runs (16 atoms, 128 k-points): 27 min (3 steps) and 47 min (5 steps) on 16 vCPUs.", "Together these used 63 vCPU-hours."]}}